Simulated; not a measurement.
{"formula": "YAg3Te3", "space_group": "R-3", "property": "Seebeck coefficient against doping and temperature", "of": {"carriers": "holes"}, "method": {"name": "Boltzmann equation at a constant relaxation time, on r²SCAN's bands with spin–orbit coupling and without rVV10", "program": "The DFT code and BoltzTraP2 26.3.1", "known_error": "In our only tests with gaps over 1 eV in r²SCAN, on three oxides and TiCoSb, whose gaps reach 2.2 eV, it fell short of all 14 measured coefficients, typically by a third."}, "notes": ["Each mass is that of one parabolic band with as many holes and the same conductivity or Seebeck coefficient.", "The values without an axis are for grains of all orientations side by side.", "While one sign of carrier conducts, the coefficient depends on how the relaxation time changes with energy, and not on its length. The second set of values has scattering in proportion to the density of states, which in doped crystals missed measurements by more, nearly always falling short, and sometimes had the wrong sign.", "Doping only moves the Fermi level in the static crystal's bands, which is crude at 10²¹ per cm³. Phonon drag and polarons are left out, and whether the crystal can be so doped or so heated isn't calculated.", "The remaining notes are on the crystal's structure and ground state.", "r²SCAN+rVV10 puts Cu's and Ag's filled d levels too high, so such a compound's gap is typically 0.6 to 1.1 eV too narrow, and can close.", "With spin–orbit coupling a gap in r²SCAN+rVV10 is usually too narrow, so it needn't be nearer the real one than the gap without."], "values": {"net_doping_per_cm3": [1e+18, 1e+19, 1e+20, 1e+21], "seebeck_coefficient_microvolt_per_K": {"300 K": [339, 161, 86, 31], "600 K": [482, 294, 165, 61], "900 K": [580, 390, 223, 85]}, "seebeck_coefficient_with_scattering_by_density_of_states_microvolt_per_K": {"300 K": [278, 97, -11, 13], "600 K": [376, 184, 42, 27], "900 K": [451, 258, 97, 38]}, "seebeck_coefficient_by_axis_microvolt_per_K": {"a": {"300 K": [334, 153, 60, 36], "600 K": [457, 268, 139, 66], "900 K": [555, 365, 205, 90]}, "c": {"300 K": [372, 204, 141, 26], "600 K": [563, 374, 210, 54], "900 K": [632, 441, 251, 79]}}, "conductivity_over_relaxation_time_1e18_per_ohm_m_s": {"300 K": [0.09, 0.81, 4.8, 40], "600 K": [0.063, 0.6, 4.7, 39], "900 K": [0.051, 0.5, 4.5, 38]}, "conductivity_over_relaxation_time_by_axis_1e18_per_ohm_m_s": {"a": {"300 K": [0.12, 1.0, 4.9, 34], "600 K": [0.073, 0.68, 4.5, 34], "900 K": [0.052, 0.5, 4.1, 32]}, "c": {"300 K": [0.038, 0.38, 4.7, 53], "600 K": [0.044, 0.45, 5.2, 51], "900 K": [0.05, 0.5, 5.2, 48]}}, "undoped_seebeck_coefficient_microvolt_per_K": {"600 K": 332, "900 K": 303}, "undoped_seebeck_coefficient_with_scattering_by_density_of_states_microvolt_per_K": {"600 K": 679, "900 K": 516}, "undoped_seebeck_coefficient_by_axis_microvolt_per_K": {"a": {"600 K": 597, "900 K": 407}, "c": {"600 K": -166, "900 K": 138}}, "undoped_conductivity_over_relaxation_time_1e18_per_ohm_m_s": {"600 K": 5.1e-05, "900 K": 0.0048}, "undoped_conductivity_over_relaxation_time_by_axis_1e18_per_ohm_m_s": {"a": {"600 K": 5e-05, "900 K": 0.0045}, "c": {"600 K": 5.3e-05, "900 K": 0.0056}}, "undoped_carriers_of_each_sign_per_cm3": {"600 K": 540000000000000.0, "900 K": 6.7e+16}, "fermi_level_below_the_valence_band_top_eV": {"300 K": [-0.04, 0.04, 0.17, 0.43], "600 K": [-0.15, -0.02, 0.13, 0.42], "900 K": [-0.3, -0.12, 0.09, 0.41]}, "conductivity_mass_in_electron_masses": {"300 K": [0.31, 0.35, 0.59, 0.7], "600 K": [0.44, 0.47, 0.6, 0.72], "900 K": [0.55, 0.56, 0.63, 0.75]}, "seebeck_mass_in_electron_masses": {"300 K": [0.3, 0.31, 0.65, 1.0], "600 K": [0.46, 0.49, 0.76, 1.0], "900 K": [0.67, 0.69, 0.84, 1.0]}, "highest_power_factor_over_relaxation_time_1e10_W_per_m_K2_s": {"300 K": 6.4, "600 K": 19, "900 K": 32}, "doping_at_that_power_factor_per_cm3": {"300 K": 3e+20, "600 K": 4e+20, "900 K": 5e+20}, "seebeck_coefficient_at_that_power_factor_microvolt_per_K": {"300 K": 69, "600 K": 106, "900 K": 131}, "with_a_coefficient_of_at_least_100_microvolt_per_K": {"highest_power_factor_over_relaxation_time_1e10_W_per_m_K2_s": {"300 K": 2.1}, "doping_at_that_power_factor_per_cm3": {"300 K": 2e+19}, "seebeck_coefficient_at_that_power_factor_microvolt_per_K": {"300 K": 135}}, "gap_of_these_bands_eV": 1.16}, "structure": {"cell": {"a": 7.726, "c": 21.998}, "sites": [["Ag", "18f", 0.0058, 0.3626, 0.3693], ["Y", "6c", 0, 0, 0.1677], ["Te", "18f", 0.0007, 0.3187, 0.5734]], "relaxed_in": "r²SCAN+rVV10", "starting_structure": "a calculated one from the Open Quantum Materials Database"}, "ground_state": {"method": "r²SCAN+rVV10", "program": "dft", "energy_above_hull_meV_per_atom": 11, "magnetic_order": "none"}, "notes_on_the_results": {"notes": ["The bands have a gap of 1.16 eV, against a gap of 1.41 eV without spin–orbit coupling.", "Within 0.3 eV of their top, the valence bands have maxima at Γ (one valley) and at Γ (one valley, 0.23 eV lower).", "The sums count the calculated bands' states within 1.2 eV of the band edges, with BoltzTraP2's limit on the Fermi function's argument (fd._FD_XMAX) set to 60. For the second set, our script finds the mean squared velocity at each energy in bins of 0.005 meV, on up to eight randomly shifted k-meshes.", "BoltzTraP2 interpolated the bands from 171 k-points that symmetry leaves distinct, and misses further points near the edges by about 3 meV. As a check, the sums were repeated with those further points in the interpolation, with other random shifts. That changes the given tables of Seebeck coefficients and conductivities by 2% or less, with a coefficient's size taken as at least 86 μV/K and at most 500.", "The undoped values hang on the gap, and the coefficient above all on the assumption that electrons and holes have the same relaxation time. At 600 and 900 K they hold only for a perfect crystal, since a real one's defects can outnumber so few carriers. At 300 K so few carriers cross the gap that they aren't given.", "The highest power factor is sought among the dopings of 10¹⁷ to 10²¹ per cm³ that give the coefficient the carriers' own sign, and leave the Fermi level within 0.5 eV of the gap. At 300 K its coefficient is under 100 μV/K in size, so the carriers' own conduction of heat would leave a poor thermoelectric."]}, "run_times": {"this_property": ["r²SCAN single point, 2 runs (14 atoms): 13 s (3×3×3 k-mesh) and 26 s (100 k-points) on 4 vCPUs (AMD EPYC).", "r²SCAN single point with band energies (14 atoms, 3×3×3 k-mesh, bands at 52 k-points): 16 s on 16 vCPUs (AMD EPYC).", "r²SCAN single point with band energies (14 atoms, 3×3×3 k-mesh, bands at 4 k-points): 15 s on 4 vCPUs (AMD EPYC).", "r²SCAN+SOC single point with band energies, 4 runs (14 atoms, 3×3×3 k-mesh): from 44 s (bands at 19 k-points) to 2.4 min (bands at 86 k-points) on 16 vCPUs (Intel Xeon), summing to 5.0 min.", "BoltzTraP2, band interpolation and Boltzmann transport, 2 runs (14 atoms, 11 bands): 15 s (203 irreducible k-points) and 19 s (171 irreducible k-points) on 4 vCPUs (Intel Xeon).", "BoltzTraP2, band interpolation and search for valleys (14 atoms, 11 bands, 171 irreducible k-points): 7 s on 4 vCPUs (AMD EPYC).", "Together these used 90 vCPU-minutes."]}}